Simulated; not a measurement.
{"material": "amorphous Ba₀.₇Si₀.₃O₀.₉₅N₀.₂₄ on GaN", "family": "amorphous insulators on GaN and silicon carbide", "design": {"channel": "GaN", "host": "Ba", "guest": "Si", "share": 0.3, "nitrogen": 0.2}, "what": "one cell of amorphous Ba₀.₇Si₀.₃O₀.₉₅N₀.₂₄", "formula": "Ba30N10O41Si13", "method": "Quenched from the melt with the learned potential PET-MAD, which also gave the vibrations, and relaxed with its cell in r²SCAN (our DFT code). The gap with vibrations is from one snapshot, so its difference from the gap at rest is noisy. A gap is at Γ. It passes over one filled level for every 20 anions, and up to as many empty ones that are spread over fewer than ten atoms. The optical permittivity is from r²SCAN in VASP.", "check_against_measurements": {"summary": "Barriers for holes were compared with 18 photoemission values from three groups, mostly of simple oxides on GaN. A change of insulator within one group's values was 0.63 eV off, against 1.03 eV for predicting no change, but among the metal oxides alone it was hardly better than predicting no change. Barriers for electrons failed the same check (1.6 eV off, no better than no change), and oxynitrides, the interface's own dipole and the other properties are unchecked.", "properties": {"barrier for holes": {"bar": "missed, with an error in a change of 0.63 eV, where 0.5 was allowed and predicting no change gives 1.03", "least_change_taken_as_resolved": "0.65 eV"}}, "failed": {"barrier for electrons": "an error in a change of 1.63 eV, against a bar of 0.50 and 1.60 for predicting no change"}}, "known_limit": "Against 12 measured cases on GaN and SiC, ten of this method's conduction edges were within about 0.8 eV, as often high as low. MgO's was about 3 eV too low, and that of an oxide of Al and Ti 1.5 eV too high. So a change in the barrier for electrons between insulators was no better than predicting none.", "caveats": ["By our own rule, a cell is partly crystallised if its cations' strongest Bragg peak is over half a perfect crystal's. Glassy ones have 0.15 to 0.4 of it, and some lie between.", "The hybrid's gaps of these glasses can miss those of real films by about 2 eV either way. Silica's is 9.9 eV against a measured 8.9 (Afanas'ev and Stesmans, 2000), and MgO's barriers on GaN are 2.3 eV for holes and 0.1 for electrons, against a measured 1.2 and 2.8 (Supardan and colleagues, 2019)."], "quench_ps": 13.8, "partly_crystallised": false, "gap_ev": {"r2scan": 2.421, "hse06": 3.153, "dielectric_dependent_pbe0": 4.182, "dielectric_dependent_pbe0_with_vibrations": 3.932}, "cations": {"Ba": {"anions_around": 5.6, "median_bond_angstrom": 2.739}, "Si": {"anions_around": 3.923, "median_bond_angstrom": 1.658}}, "largest_force_left_ev_angstrom": 0.059, "structure_from_learned_potential": {"lattice_angstrom": [[12.356, 0.0, 0.0], [0.0, 12.356, 0.0], [0.0, 0.0, 12.356]], "sites_fractional": [["O", 0.4759, 0.6308, 0.8378], ["Si", 0.0428, 0.1335, 0.1694], ["Si", 0.5108, 0.2506, 0.7914], ["Ba", 0.4582, 0.5524, 0.6482], ["O", 0.2979, 0.95, 0.3919], ["Ba", 0.9676, 0.3508, 0.4157], ["Ba", 0.0047, 0.3687, 0.8381], ["Ba", 0.722, 0.9266, 0.9316], ["O", 0.4513, 0.3194, 0.6894], ["Si", 0.8335, 0.5475, 0.6295], ["O", 0.3547, 0.7565, 0.1525], ["N", 0.986, 0.0227, 0.1204], ["Ba", 0.1931, 0.9123, 0.1893], ["Ba", 0.7983, 0.1766, 0.0942], ["Ba", 0.9559, 0.6887, 0.3925], ["O", 0.4527, 0.1346, 0.8169], ["O", 0.4435, 0.8383, 0.5079], ["O", 0.1735, 0.4519, 0.7705], ["N", 0.6857, 0.5465, 0.6326], ["Ba", 0.2299, 0.3437, 0.6104], ["Ba", 0.5947, 0.2114, 0.5438], ["O", 0.2521, 0.615, 0.0322], ["O", 0.6672, 0.6396, 0.9446], ["Si", 0.7127, 0.7805, 0.3854], ["O", 0.3404, 0.989, 0.604], ["O", 0.7481, 0.312, 0.4077], ["O", 0.9741, 0.8277, 0.2134], ["Ba", 0.0444, 0.9734, 0.8984], ["O", 0.1722, 0.1282, 0.1795], ["O", 0.4368, 0.1395, 0.1537], ["Ba", 0.3307, 0.7871, 0.931], ["O", 0.7844, 0.9477, 0.1502], ["O", 0.1036, 0.7668, 0.5146], ["O", 0.7923, 0.1369, 0.8943], ["O", 0.0413, 0.8216, 0.7625], ["Ba", 0.3234, 0.1655, 0.3233], ["Si", 0.7468, 0.1468, 0.7701], ["O", 0.6861, 0.1506, 0.2871], ["O", 0.0397, 0.0955, 0.7306], ["O", 0.0278, 0.271, 0.6039], ["O", 0.2338, 0.5992, 0.2449], ["Ba", 0.326, 0.4636, 0.9021], ["Si", 0.5334, 0.7589, 0.448], ["N", 0.6473, 0.7539, 0.7484], ["O", 0.284, 0.5377, 0.5409], ["Ba", 0.8691, 0.6763, 0.8614], ["Ba", 0.0818, 0.6342, 0.6727], ["Ba", 0.138, 0.9459, 0.6043], ["O", 0.2842, 0.334, 0.0493], ["O", 0.9395, 0.5262, 0.9955], ["Si", 0.9097, 0.9047, 0.127], ["Ba", 0.485, 0.3379, 0.1081], ["Ba", 0.3186, 0.1357, 0.9897], ["O", 0.5439, 0.3157, 0.3456], ["Ba", 0.8196, 0.5118, 0.1544], ["O", 0.6961, 0.3438, 0.1939], ["Ba", 0.5137, 0.9497, 0.7278], ["Ba", 0.678, 0.5146, 0.4243], ["O", 0.2207, 0.3319, 0.3724], ["N", 0.5873, 0.8126, 0.3328], ["Ba", 0.5563, 0.0023, 0.2418], ["O", 0.9829, 0.5272, 0.2557], ["Ba", 0.3692, 0.4671, 0.3631], ["Ba", 0.8651, 0.0492, 0.3486], ["Si", 0.5811, 0.7117, 0.8662], ["Ba", 0.2684, 0.7164, 0.4229], ["Ba", 0.6904, 0.4421, 0.8236], ["Ba", 0.1403, 0.386, 0.1844], ["N", 0.6436, 0.2344, 0.7501], ["N", 0.9702, 0.2365, 0.2098], ["N", 0.8882, 0.4949, 0.7414], ["Si", 0.7004, 0.6893, 0.6381], ["Ba", 0.5672, 0.7109, 0.1332], ["O", 0.4788, 0.6392, 0.4412], ["N", 0.6554, 0.7465, 0.5158], ["Ba", 0.8555, 0.8961, 0.6284], ["N", 0.842, 0.6902, 0.6322], ["N", 0.5377, 0.8248, 0.9366], ["O", 0.8775, 0.5108, 0.5085], ["O", 0.8473, 0.186, 0.6887], ["Ba", 0.0537, 0.654, 0.0996], ["Si", 0.3179, 0.6286, 0.1471], ["O", 0.4816, 0.0497, 0.4498], ["O", 0.9087, 0.8421, 0.009], ["O", 0.2229, 0.944, 0.9956], ["Si", 0.3898, 0.9628, 0.4862], ["O", 0.7561, 0.6756, 0.3149], ["O", 0.4254, 0.551, 0.1558], ["Si", 0.6681, 0.2806, 0.3073], ["Si", 0.9698, 0.1588, 0.6389], ["O", 0.9547, 0.0759, 0.5348], ["O", 0.8085, 0.8659, 0.411], ["O", 0.7135, 0.0222, 0.7323], ["O", 0.5074, 0.3307, 0.8989]]}, "structure_after_r2scan": {"lattice_angstrom": [[12.342, 0.492, -0.27], [0.492, 12.188, -0.058], [-0.27, -0.058, 12.336]], "sites_fractional": [["O", 0.4406, 0.6309, 0.8473], ["Si", 0.996, 0.1663, 0.1216], ["Si", 0.5499, 0.2611, 0.8178], ["Ba", 0.464, 0.5652, 0.6505], ["O", 0.2738, 0.9703, 0.3925], ["Ba", 0.0047, 0.3794, 0.421], ["Ba", 0.0114, 0.336, 0.8252], ["Ba", 0.7234, 0.8526, 0.9269], ["O", 0.5061, 0.358, 0.728], ["Si", 0.8405, 0.5662, 0.6478], ["O", 0.3035, 0.745, 0.164], ["N", 0.9565, 0.0412, 0.103], ["Ba", 0.1721, 0.9374, 0.19], ["Ba", 0.7532, 0.1621, 0.0146], ["Ba", 0.9416, 0.7004, 0.39], ["O", 0.4721, 0.1589, 0.8034], ["O", 0.4299, 0.8622, 0.5134], ["O", 0.187, 0.4079, 0.7605], ["N", 0.6971, 0.5549, 0.6273], ["Ba", 0.2386, 0.2458, 0.6323], ["Ba", 0.5831, 0.2115, 0.5522], ["O", 0.2395, 0.5835, 0.0385], ["O", 0.6389, 0.6556, 0.9441], ["Si", 0.6936, 0.7976, 0.3818], ["O", 0.3233, 0.0274, 0.6009], ["O", 0.8046, 0.352, 0.3377], ["O", 0.9658, 0.8633, 0.2285], ["Ba", 0.0317, 0.9806, 0.8935], ["O", 0.0823, 0.1755, 0.2234], ["O", 0.4417, 0.1311, 0.1704], ["Ba", 0.286, 0.7775, 0.9324], ["O", 0.769, 0.9473, 0.1227], ["O", 0.098, 0.759, 0.5044], ["O", 0.8032, 0.0262, 0.8428], ["O", 0.1168, 0.7898, 0.7928], ["Ba", 0.2896, 0.1689, 0.3027], ["Si", 0.7554, 0.1173, 0.7519], ["O", 0.7204, 0.1631, 0.3931], ["O", 0.0772, 0.1026, 0.7309], ["O", 0.0181, 0.2501, 0.5843], ["O", 0.2369, 0.5649, 0.2516], ["Ba", 0.3399, 0.4422, 0.8947], ["Si", 0.5228, 0.7782, 0.4529], ["N", 0.5869, 0.7404, 0.735], ["O", 0.2867, 0.5699, 0.5404], ["Ba", 0.9613, 0.6655, 0.8602], ["Ba", 0.1223, 0.5906, 0.6437], ["Ba", 0.1532, 0.91, 0.6255], ["O", 0.2945, 0.3066, 0.0438], ["O", 0.975, 0.5315, 0.0169], ["Si", 0.9008, 0.9182, 0.1202], ["Ba", 0.4872, 0.3328, 0.136], ["Ba", 0.3601, 0.1091, 0.983], ["O", 0.5884, 0.344, 0.3655], ["Ba", 0.8421, 0.4547, 0.1393], ["O", 0.685, 0.2452, 0.194], ["Ba", 0.5004, 0.9553, 0.7247], ["Ba", 0.6896, 0.527, 0.4213], ["O", 0.2389, 0.3156, 0.4344], ["N", 0.5626, 0.8343, 0.336], ["Ba", 0.5964, 0.0349, 0.2686], ["O", 0.9791, 0.5266, 0.2651], ["Ba", 0.3627, 0.4573, 0.3928], ["Ba", 0.9022, 0.05, 0.352], ["Si", 0.5379, 0.7175, 0.8634], ["Ba", 0.2668, 0.7324, 0.4035], ["Ba", 0.6987, 0.4675, 0.8262], ["Ba", 0.1315, 0.3964, 0.1187], ["N", 0.6867, 0.2294, 0.8012], ["N", 0.947, 0.2718, 0.049], ["N", 0.8979, 0.4953, 0.7532], ["Si", 0.6834, 0.6982, 0.6468], ["Ba", 0.5377, 0.726, 0.1395], ["O", 0.476, 0.6576, 0.4436], ["N", 0.6521, 0.7657, 0.5182], ["Ba", 0.8259, 0.9062, 0.6042], ["N", 0.82, 0.7113, 0.6818], ["N", 0.4957, 0.8412, 0.9215], ["O", 0.9031, 0.5474, 0.531], ["O", 0.8647, 0.1535, 0.6899], ["Ba", 0.0491, 0.6658, 0.1377], ["Si", 0.3061, 0.6093, 0.1525], ["O", 0.4538, 0.0757, 0.4451], ["O", 0.9287, 0.8338, 0.0179], ["O", 0.2103, 0.9724, 0.0066], ["Si", 0.3701, 0.9894, 0.4841], ["O", 0.7398, 0.6913, 0.3114], ["O", 0.4306, 0.5534, 0.1606], ["Si", 0.7015, 0.2767, 0.3224], ["Si", 0.9854, 0.1372, 0.6351], ["O", 0.9801, 0.0354, 0.5478], ["O", 0.7828, 0.8884, 0.396], ["O", 0.6805, 0.0515, 0.6626], ["O", 0.5432, 0.3156, 0.9407]]}, "run_times": ["r²SCAN and HSE06 on the channel's crystal in our DFT code (4 atoms): 11 s on 16 vCPUs (Intel Xeon).", "melt, quench and vibrations of the glass with PET-MAD, 6 runs (94 atoms): 1,918 to 2,191 s each on 4 vCPUs (AMD EPYC).", "r²SCAN relaxation of the glass in our DFT code, 6 runs (94 atoms): 501 to 1,686 s each on 16 vCPUs (AMD EPYC, Intel Xeon).", "levels of the glass in our DFT code, once with HSE06 and twice with dielectric-dependent PBE0, 6 runs (94 atoms): 224 to 385 s each on 16 vCPUs (AMD EPYC, Intel Xeon).", "melt and quench of the insulator on the channel with PET-MAD, 10 runs (285 atoms): 849 to 1,461 s each on 16 vCPUs (AMD EPYC, Intel Xeon).", "r²SCAN relaxation of the stack in our DFT code, 10 runs (375 atoms): 665 to 3,105 s each on 16 vCPUs (AMD EPYC, Intel Xeon)."]}